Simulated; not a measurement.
{"formula": "CrAsTe", "space_group": "P2_13", "property": "magnetocrystalline anisotropy and orbital moments", "method": {"name": "r²SCAN with spin–orbit coupling, by second variation with a local stand-in for r²SCAN's exchange–correlation kernel in the spins' response", "program": "dft", "known_error": "We haven't tested its orbital moments against measurements."}, "notes": ["The crystal and its order are cubic, so to second order in the coupling no direction is favoured. The fourth-order constant that is left isn't calculated.", "Orbital moments are means over a site's atoms, within atomic spheres, in second variation, and positive where parallel to the atom's spin.", "The finest k-mesh has 54 points, with 146 empty bands and a smearing of 0.05 eV.", "The remaining notes are on the crystal's structure and ground state.", "r²SCAN can choose the wrong magnetic order, or give one to a crystal that really has none."], "caution": "The crystal's structure or ground state is in some doubt; see the notes after the results.", "structure": {"cell": {"a": 6.39}, "sites": [["Cr", "4a", 0.2655, 0.2655, 0.2655], ["As", "4a", 0.8689, 0.8689, 0.8689], ["Te", "4a", 0.6325, 0.6325, 0.6325]], "relaxed_in": "r²SCAN", "starting_structure": "a calculated one from the Alexandria database"}, "values": {"anisotropy_constant_MJ_per_m3": null, "spin_magnetisation_T": 0.54, "orbital_moments_μB": {"spins along a": {"Cr": -0.012}}}, "ground_state": {"method": "r²SCAN", "program": "dft", "energy_above_hull_meV_per_atom": 5, "magnetic_order": "ferromagnetic"}, "notes_on_the_results": {"notes": ["Spin–orbit coupling is added to the collinear state by second variation. In r²SCAN the spin moments within atomic spheres are Cr 3.00, As −0.16, Te −0.08 μB. Without spin–orbit coupling, and on a rough k-mesh, the gap is about 0.8 eV.", "The remaining notes are on the crystal's structure and ground state.", "Without a U, the gap in r²SCAN of a compound with moments on an open d shell can be several times too narrow."]}, "run_times": {"this_property": ["r²SCAN single point with force-theorem magnetic anisotropy (12 atoms, 54 k-points, spin-polarised): 80 s on 4 vCPUs (AMD EPYC)."]}}